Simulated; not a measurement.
{"formula": "Tl2Ni3PdSe6", "space_group": "P-3m1", "property": "spin–orbit splittings at the band edges", "method": {"name": "r²SCAN with spin–orbit coupling", "program": "our DFT code", "known_error": "In our tests on 11 semiconductors with no atom heavier than tellurium, r²SCAN's split-off energies were typically 5% under the measured ones (in Carrier and Wei, arXiv:cond-mat/0403409), while its gaps are usually too narrow, and its spin splittings have had only one test against measurement (Sakano et al., arXiv:1205.3005)."}, "notes": ["The bands, and so the gap, were made self-consistent with spin–orbit coupling, with no atom moved.", "The crystal has an inversion, which with time reversal keeps every level twofold, so no band's spins are split.", "Coordinates of k are in the reciprocal axes of the conventional cell.", "The remaining notes are on the crystal's structure and ground state.", "The ground state's two gaps alone don't show whether spin–orbit coupling has inverted the bands."], "caution": "Some of these results are doubtful; see the notes after them.", "values": {"r²SCAN_gap_without_the_coupling_eV": 0.09, "r²SCAN_gap_with_the_coupling_eV": 0.06, "valence_top_at": "near k = (0, 0, 0.33)", "conduction_bottom_at": "H", "valence_spin_splitting_meV": 0, "valence_spin_splitting_coefficient_α_eV_Å": 0, "conduction_spin_splitting_meV": 0, "conduction_spin_splitting_coefficient_α_eV_Å": 0}, "structure": {"cell": {"a": 7.21, "c": 5.921}, "sites": [["Tl", "2d", "1/3", "2/3", 0.3414], ["Ni", "3e", 0.5, 0, 0], ["Pd", "1a", 0, 0, 0], ["Se", "6i", 0.1772, 0.8228, 0.8002]], "relaxed_in": "r²SCAN", "starting_structure": "a calculated one from the Open Quantum Materials Database"}, "ground_state": {"method": "r²SCAN", "program": "our DFT code", "energy_above_hull_meV_per_atom": 18, "magnetic_order": "none"}, "repeats": [{"of": "a study of the band edges with spin–orbit coupling", "report": ["VASP calculated the crystal again in r²SCAN with spin–orbit coupling, self-consistently and with no atom moved. VASP's levels were taken at the k-points of our DFT code's edges. The bands without the coupling are our DFT code's.", "Band gap with the coupling: 0.08 eV, indirect, from a point near k = (0, 0, 0.33) to H. Here k is in the reciprocal axes of the conventional cell.", "Without the coupling, neither edge is a threefold level that lies clear of the other bands, so no split-off energy is given.", "The crystal has an inversion, which with time reversal keeps every level twofold, so no band's spins are split."]}], "notes_on_the_results": {"notes": ["In so narrow a gap the coupling may have inverted the bands, which this calculation doesn't check.", "Without the coupling, neither edge is a threefold level that lies clear of the other bands, so no split-off energy is given.", "The remaining notes are on the crystal's structure and ground state.", "Without spin–orbit coupling, a narrow gap in r²SCAN of a compound of Sb, Te, Hg or Tl can be too wide as well as too narrow."]}, "run_times": {"this_property": ["Our DFT code, r²SCAN+SOC single point with band energies (12 atoms, 80 k-points, with a search for the band edges over many further k-points): 26 s on 16 vCPUs (Intel Xeon)."]}}